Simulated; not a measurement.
{"formula": "ZrTi4Ga2", "space_group": "Cmmm", "property": "orbital make-up of the electronic states", "method": {"name": "r²SCAN, with Löwdin's projections of the states", "program": "our DFT code", "known_error": "In our tests on 61 crystals, our DFT code and VASP agreed within 0.05 eV on a centre and 1 point on a share nine times in ten, but another choice of orbitals often changes a share by 10 to 60% of itself, and typically moves a centre by 0.1 eV, or by 0.3 for an early metal's d and 0.7 for a metal's p."}, "notes": ["Our DFT code projects the states on free atoms' orbitals, made orthogonal by Löwdin's method, and our own script averages over energy, so counts and shares are approximate.", "A shell's centre is the mean energy of the middle 80% of its filled states, over all its element's atoms, and its marks are the means around their 10% and 90% points. Its count includes its share of the bonds, so a formally empty shell has one too.", "Energies are from the Fermi level, and states are counted down to −17 eV. A shell may have gaps between its marks, so its centre is a mean and needn't be a level. Weight in a distant band can pull a mark far out, and the centre too.", "Densities of states are of both spins, and are converged to about 5%, except beside narrow peaks and in dips. Those at the Fermi level are averaged over about 0.1 eV, so beside a steep edge they take in its tail.", "The rest of the states lies in shells that aren't named, such as most elements' outer s, or in no orbital, as between the atoms. Most metals' empty p shells aren't projected on, so their neighbours' counts and shares take in part of that weight."], "caution": "The crystal's structure or ground state is in some doubt; see the notes after the results.", "structure": {"cell": {"a": 4.089, "b": 16.806, "c": 3.607}, "sites": [["Zr", "2a", 0, 0, 0], ["Ti", "4i", 0, 0.3114, 0], ["Ti", "4j", 0, 0.1766, 0.5], ["Ga", "4j", 0, 0.4292, 0.5]], "relaxed_in": "r²SCAN", "starting_structure": "a calculated one from the Alexandria database"}, "values": {"filled_shells": {"Zr 4d": {"electrons_per_atom": 3.0, "centre_eV": -1.44, "lower_mark_eV": -5.1, "upper_mark_eV": -0.3}, "Ti 3d": {"electrons_per_atom": 2.9, "centre_eV": -1.16, "lower_mark_eV": -2.6, "upper_mark_eV": -0.3}, "Ga 4s": {"electrons_per_atom": 1.1, "centre_eV": -6.7, "lower_mark_eV": -8.6, "upper_mark_eV": -3.1}, "Ga 4p": {"electrons_per_atom": 2.5, "centre_eV": -2.39, "lower_mark_eV": -5.6, "upper_mark_eV": -0.7}}, "states_at_the_fermi_level_per_eV_per_atom": 0.64, "mean_states_per_eV_per_atom_in_ranges_from_the_fermi_level": {"−1.5 to 0 eV": 1.17, "−0.3 to 0 eV": 0.95, "0 to 0.3 eV": 0.52, "0 to 1.5 eV": 0.75}, "shares_at_the_fermi_level_percent": {"Ti 3d": 67, "Zr 4d": 16, "Ga 4p": 7, "the rest": 9}, "states_at_the_fermi_level_per_eV_per_atom_of_its_element": {"Zr 4d": 0.72, "Ti 3d": 0.75, "Ga 4s": 0.008, "Ga 4p": 0.16}}, "ground_state": {"method": "r²SCAN", "program": "our DFT code", "energy_above_hull_meV_per_atom": 84, "magnetic_order": "antiferromagnetic"}, "notes_on_the_results": {"notes": ["Within 1.5 eV of the Fermi level the density of states, per eV and atom and averaged over about 0.1 eV, is highest (1.62) at −0.80 eV. It stays above half of that from −1.93 to −0.08 eV, which reaches beyond those 1.5 eV. Within 1.5 eV of the Fermi level it is lowest (0.50) at +0.15 eV.", "The remaining notes are on the crystal's structure and ground state.", "Only some starts reach its moments, and DFT often gives such a metal moments that the real one lacks, so this one's may not be real."]}, "run_times": {"this_property": ["Our DFT code, r²SCAN single point with density of states (14 atoms, 270 k-points, 1,152-point k-mesh for the density of states, spin-polarised): 2.5 min on 16 vCPUs (Intel Xeon)."]}}